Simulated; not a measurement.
{"formula": "Sr2InAs2", "space_group": "Cmc2_1", "property": "plasma frequency and Fermi velocity", "method": {"name": "r²SCAN+rVV10", "program": "The DFT code and BoltzTraP2 26.3.1", "known_error": "In our tests on 28 metals, its plasma frequencies missed the measured ones by 13% in the median and were mostly too high, most of all in the magnets Fe and FeSn, at 1.7 and 2.6 times the measured."}, "notes": ["BoltzTraP2 interpolated the bands from 833 irreducible k-points. The sums over the Fermi surface are at 300 K, without spin–orbit coupling. The plasma frequency is Drude's, unscreened. All electrons are taken to have one mean free path λ, which isn't calculated. Correlations that make electrons heavier are left out."], "structure": {"cell": {"a": 4.314, "b": 16.565, "c": 8.499}, "sites": [["Sr", "4a", 0, 0.0406, 0], ["Sr", "4a", 0, 0.1927, 0.3758], ["In", "4a", 0, 0.4009, 0.1614], ["As", "4a", 0, 0.1852, 0.7606], ["As", "4a", 0, 0.4488, 0.7849]], "relaxed_in": "r²SCAN+rVV10", "starting_structure": "a calculated one from the Alexandria database"}, "values": {"plasma_frequency_eV": 2.04, "rms_fermi_velocity_1e5_m_per_s": 4.57, "resistivity_times_mean_free_path_1e-16_ohm_m2": 57.4, "lowest_plasma_frequency_eV": 1.04, "highest_plasma_frequency_eV": 3.12, "resistivity_times_mean_free_path_along_best_axis_1e-16_ohm_m2": 26.4, "resistivity_times_mean_free_path_along_worst_axis_1e-16_ohm_m2": 191}, "ground_state": {"method": "r²SCAN+rVV10", "program": "dft", "energy_above_hull_meV_per_atom": 127, "magnetic_order": "none"}, "notes_on_the_results": {"notes": ["The plasma frequency is 3.12 eV along c, 1.29 along b and 1.04 along a, with a root mean square of 2.04. On their own k-mesh, these sums have 0.23 states per eV and atom at the Fermi level.", "The resistivity times λ is 26.4 × 10⁻¹⁶ Ω m² along c, 110 along b and 191 along a, with a harmonic mean of 57.4."]}, "run_times": {"this_property": ["r²SCAN+rVV10 single point with band energies, 7 runs (10 atoms, 160 k-points): from 14 s (bands at 64 k-points) to 51 s (bands at 833 k-points) on 16 vCPUs (AMD EPYC), summing to 3.4 min.", "BoltzTraP2, band interpolation and Boltzmann transport, 4 runs (10 atoms): from 2 s (2 bands, 64 irreducible k-points) to 5 s (3 bands, 833 irreducible k-points) on 4 vCPUs (AMD EPYC), summing to 12 s.", "Together these used 55 vCPU-minutes."]}}